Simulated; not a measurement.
{"formula": "K6O2BrCl", "space_group": "Cmmm", "property": "relaxed structure and formation energy", "method": {"name": "r²SCAN+rVV10", "program": "dft"}, "notes": ["A learned potential took the relaxation's first steps, and DFT finished it. No distortion of lower symmetry was looked for, except any that an order of spins or orbitals brings, so the crystal may be unstable against one.", "The hull is built from a list of measured and predicted phases of these elements, in the same method. Most of those were relaxed by a learned potential and then loosely by DFT, which in a few left the potential's cell as it was.", "A label such as K1 counts that element's sites, in the structure's order.", "The formation energy is relative to bcc K, O₂ molecules, solid Br₂ and Cl₂ molecules.", "Our list of phases has no other structure of this formula, so none was compared.", "The gap in r²SCAN+rVV10 is typically 20 to 30% too narrow, by our tests."], "values": {"formation_energy_eV_per_atom": -1.567, "energy_above_hull_meV_per_atom": 18, "cohesive_energy_eV_per_atom": 2.97, "band_gap_eV": 1.42, "gap_is_direct": true, "least_direct_gap_eV": 1.42, "density_g_per_cm3": 2.38, "volume_Å3_per_atom": 26.7, "magnetic_order": "none", "dimensions_of_bonding": 3, "is_polar": false, "nearest_neighbours_Å": {"K–O": 2.57, "K–Cl": 3.29, "K–Br": 3.33}, "neighbours": {"K1": "2 O at 2.60 Å (180° apart), 2 Br at 3.58 Å and 2 Cl at 3.58 Å [KO₂Br₂Cl₂ octahedron, uneven bonds]", "K2": "2 O at 2.59 Å (157° apart), 2 Cl at 3.29 Å, 9 K at 3.60 to 4.02 Å and 2 Br at 4.01 Å [KO₂Cl₂Br₂ octahedron, uneven bonds, angles 81 to 105°]", "K3": "2 O at 2.57 Å (160° apart) and 2 Br at 3.33 Å [KO₂Br₂, with angles of 96, 103 and 160°]", "O": "6 K (2 at 2.57, 2 at 2.59 and 2 at 2.60 Å)", "Br": "12 K (4 at 3.33, 4 at 3.58 and 4 at 4.01 Å)", "Cl": "8 K (4 at 3.29 and 4 at 3.58 Å)"}, "lowest_mixture_of_other_formulas": [{"formula": "K2O", "space_group": "Fm-3m", "share_of_atoms": 0.525, "formation_energy_eV_per_atom": -1.214, "structure_is_from": "the Materials Project"}, {"formula": "K6OBr4", "space_group": "R-3c", "share_of_atoms": 0.275, "formation_energy_eV_per_atom": -1.779, "structure_is_by_analogy": true}, {"formula": "KCl", "space_group": "Fm-3m", "share_of_atoms": 0.2, "formation_energy_eV_per_atom": -2.288, "structure_is_from": "the Materials Project"}], "energy_above_that_mixture_meV_per_atom": 18}, "structure": {"cell": {"a": 10.121, "b": 10.14, "c": 5.204}, "sites": [["K", "4e", 0.25, 0.25, 0], ["K", "4h", 0.3012, 0, 0.5], ["K", "4j", 0, 0.2052, 0.5], ["O", "4f", 0.25, 0.25, 0.5], ["Br", "2a", 0, 0, 0], ["Cl", "2b", 0.5, 0, 0]], "relaxed_in": "r²SCAN+rVV10", "before_relaxation": {"source": "a calculated one, made by putting other elements into a structure from the Materials Project or the Crystallography Open Database and relaxing it with the learned potential PET-OMat", "space_group": "Cmmm", "cell": {"a": 10.331, "b": 10.353, "c": 5.363}, "sites": [["K", "4e", 0.25, 0.25, 0], ["K", "4h", 0.3012, 0, 0.5], ["K", "4j", 0, 0.2043, 0.5], ["O", "4f", 0.25, 0.25, 0.5], ["Br", "2a", 0, 0, 0], ["Cl", "2b", 0.5, 0, 0]]}}, "notes_on_the_results": {"notes": ["No moments survive from a start with parallel spins.", "The band gap is direct, at Γ."], "on_the_method": {"known_error": "On compounds with a large volume per atom in our tests, it missed measured formation enthalpies by 0.06 eV per atom and volumes by 1.7% on average. Its competing phases and elements may have used any of our builds. Put on one zero, their energies agreed within 0.13 meV per atom in nine of ten, but about one magnetic run in fifty ended in another state."}}, "run_times": {"relaxation_and_ground_state": ["The learned potential PET-MAD, first guess at the structure, which DFT may not use (10 atoms): 13 s on 4 vCPUs (AMD EPYC).", "r²SCAN+rVV10 single point, 2 runs (10 atoms): 10 s (144 k-points) and 14 s (48 k-points, spin-polarised) on 4 vCPUs.", "r²SCAN+rVV10 relaxation (10 atoms, 48 k-points, 5 steps): 11 s on 4 vCPUs (AMD EPYC).", "r²SCAN+rVV10 single point with band energies (10 atoms, 48 k-points, bands at 67 k-points): 9 s on 16 vCPUs (Intel Xeon).", "r²SCAN+rVV10 single point with band energies (10 atoms, 48 k-points, bands at 4 k-points): 7 s on 4 vCPUs (AMD EPYC).", "Together these used 6.1 vCPU-minutes."]}}